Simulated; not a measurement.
{"property": "adsorption energy", "adsorbate": "O3", "adsorbate_name": "ozone", "adsorbate_formula": "O3", "surface": "bare α-Al₂O₃(0001)", "series": ["Adsorption of oxidants on bare α-Al₂O₃(0001), changing the oxidant", "Adsorption of O3 on bare oxides, changing the oxide", "Adsorption of O3 on bare Al₂O₃, changing its form and face", "Adsorption of O3 on α-Al₂O₃(0001), changing how the surface is ended"], "definition": "The energy of the slab with one adsorbate, less those of the relaxed clean slab and the free adsorbate, so that a negative one means binding. It has no zero-point, thermal or spin–orbit term.", "method": "Plane-wave PAW DFT, with a dipole correction and Gaussian smearing of 0.01 eV, extrapolated to none. r²SCAN+rVV10 relaxed the slabs at a cutoff of 570 eV with the Γ point. rev-vdW-DF2, RPBE-D3, HSE06-D3 and ωB97M-V are self-consistent single points on those structures, at 510 eV (570 for ωB97M-V). D3 is the dftd3 library's, with zero damping for RPBE and Becke–Johnson damping for HSE06. The free adsorbate is in a box, at Γ. The DFT code's cutoffs are the middle of a smooth edge, and its single points have its search for lower electronic states. The slab's runs have no spin, and that with the adsorbate was tested for a magnetic state.", "slab": "The slab was cut from the bulk crystal, with 4 Al–O₃–Al layers, of which the lowest is held. Its back is bare and relaxed. Its cell has 56 Al and 84 O, and one adsorbate on one side, which is 0.73 per nm².", "search": "The learned potential PET-MAD with D3 proposed poses from 80 starts and 24 further moves. DFT took a few steps in 8 trials, and went on to relax 3. The search was for the whole molecule, and didn't look for its reactions, whose products may lie much lower. Starts were put in contact, so a barrier may lie between the gas and a structure here.", "known_errors": "Against 25 measured energies of small molecules on bare MgO, TiO₂ and ZnO, r²SCAN+rVV10 passed our check. It missed them by 0.12 eV on average (20% of their mean), always binding too strongly, and changes between like cases by 0.08 eV (23%). The other methods' errors in the energies were 9% in rev-vdW-DF2, 17% in RPBE-D3, 24% in HSE06-D3 and 19% in ωB97M-V. In 76 adsorptions of molecules on silicon and, less often, its oxide and nitride, mostly weak ones, the mean differences from our values corrected to CCSD(T) were 8% (0.05 eV) for r²SCAN+rVV10, 10% for rev-vdW-DF2, 12% for ωB97M-V, 15% for RPBE-D3 and 17% for HSE06-D3. In 70 random cases, two searches that were at least as thorough as this one differed by over 0.05 eV in five (by up to 1.2 eV, or about 50%), and in a sixth only one of them found a minimum with the molecule whole. So a lower structure is missed in a few per cent or more. In 25 cases, 1.3 to 2 times the area moved the energy by 0.02 eV on average (1%), and 0.19 at most. In 27 cases on nine crystalline faces, a slab half as thick again moved it by 0.01 eV on average (1%) and 0.08 at most, but on rutile TiO₂(110) the thickness moved it by up to 0.3 eV (12%).", "adsorption_energy_eV": {"r²SCAN+rVV10": -1.19, "rev-vdW-DF2": -1.13, "RPBE-D3": -0.96, "HSE06-D3": -0.69, "ωB97M-V": -0.59}, "agreement": "The 5 functionals agree on the sign. They span 0.60 eV, or 50% of r²SCAN+rVV10's value.", "log10_of_the_desorption_rate_per_s": {"about": "Only an estimate, which takes the binding energy for the barrier. Its prefactor of 1e16 per second is assumed, and could be off by two or three powers of ten. Each 0.1 eV of error in the energy is about another, and r²SCAN+rVV10 mostly binds too strongly, so the true rate is probably higher, and may lie outside the range. A reaction may come first.", "150 °C": {"r²SCAN+rVV10": 2, "range_over_the_functionals": [2, 9]}, "300 °C": {"r²SCAN+rVV10": 6, "range_over_the_functionals": [6, 11]}}, "in_r²SCAN+rVV10": {"geometry": {"about": "A bond here is a distance within 0.4 Å of the sum of two covalent radii, or 0.3 Å with H.", "binding": "1 of its O is bonded to 1 Al of the surface.", "bonds_to_the_surface": {"adsorbate O (which had bonds to 1 O) to surface Al (which had bonds to 3 O)": {"ang": [1.9], "bond_index_ICOBI": [0.45]}}, "height_of_its_lowest_O_over_the_outermost_Al_and_O_ang": 2.08, "its_most_changed_bonds_free_and_adsorbed_ang": {"O–O": [[1.257, 1.359], [1.257, 1.242]]}, "largest_move_in_the_slab_but_for_H_ang": {"Al": 0.35}, "shortest_distance_to_its_periodic_images_ang": 10.41}, "parts_of_the_energy_eV": {"straining_the_slab": 0.44, "straining_the_adsorbate": 0.19, "joining_the_two_in_those_shapes": -1.82}, "rVV10's_term_within_the_whole_eV": -0.17, "bader_charges_e": {"net_on_the_adsorbate's_atoms": -0.38, "at_its_closest_bonds_before_and_after": {"adsorbate O (which had bonds to 1 O)": [-0.12, -0.51], "surface Al (which had bonds to 3 O)": [2.55, 2.58]}}, "dipole_of_the_free_adsorbate_debye": 0.65, "shift_of_the_vacuum_level_on_adsorption_eV": -0.05, "vibrations": {"about": "Harmonic and unscaled. The slab is fixed but for atoms bonded to the adsorbate (unless 6.5 or more times as heavy as their partner), so some modes are partly the slab's. The zero-point change is with all of it fixed. The adsorbed list has only modes with over 12% of their kinetic energy on the adsorbate. Modes against the surface are rough, and those under 100 cm⁻¹ aren't listed.", "free_per_cm": [1244, 1152, 749], "adsorbed_per_cm": [1227, 914, 706, 470, 376, 256, 145, 112], "change_of_zero_point_energy_on_adsorption_eV": 0.05}, "structure": {"about": "In Å, from the slab's nearest atom, with z along the outward normal.", "cell_ang": [[12.576, 0.0, 0.0], [-6.288, 10.891, 0.0], [0.0, 0.0, 24.0]], "adsorbate": ["O 0.08 -0.45 1.85", "O 1.31 -0.90 2.21", "O 2.25 -0.32 1.64"], "nearest_atoms_of_the_slab": ["Al 0.00 0.00 0.00", "O 1.56 -0.58 -0.55", "O -1.24 -1.05 -0.53", "O 4.24 0.09 -0.49", "O -0.23 1.62 -0.49", "O 2.34 2.03 -0.48", "Al 2.73 0.52 -1.38", "O 3.22 -2.62 -0.49", "Al 4.53 -1.57 -0.37", "O 0.67 -3.01 -0.48", "Al 1.83 -2.09 -1.67"]}}, "orbital_levels_from_the_vacuum_eV": {"about": "A thin slab's edges differ from a thick crystal's, and may be those of either face. An empty level within 1.2 eV of the vacuum is left out.", "r²SCAN+rVV10": {"clean_slab_over_the_whole_zone": {"highest_filled": -6.63, "lowest_empty": -1.29}, "free_adsorbate": {"highest_filled": -8.2, "lowest_empty": -6.0}, "with_the_adsorbate_on_the_mesh": {"highest_filled": -6.57, "lowest_empty": -6.08, "shares_of_those_on_the_adsorbate": [0.01, 0.78]}}, "HSE06": {"clean_slab_over_the_whole_zone": {"highest_filled": -7.37}, "free_adsorbate": {"highest_filled": -9.38, "lowest_empty": -5.45}, "with_the_adsorbate_on_the_mesh": {"highest_filled": -7.15, "lowest_empty": -5.95, "shares_of_those_on_the_adsorbate": [0.0, 0.81]}}}, "runs_below": "They are those on the slab with its adsorbate, and any that ran out of memory. The references' had like inputs, and are left out with their warnings. The first steps were stopped after six on purpose, which the DFT code can call a failure.", "run_times": ["search for poses with the learned potential PET-MAD-S 1.6.0 and D3 (143 atoms): 952 s on 16 vCPUs (AMD EPYC).", "r²SCAN+rVV10 first steps from several poses in the DFT code, 2 runs (143 atoms): 267 to 326 s each on 8 vCPUs (AMD EPYC).", "r²SCAN+rVV10 relaxation, 3 runs (143 atoms): 88 to 135 s each on 8 vCPUs (AMD EPYC).", "r²SCAN+rVV10 forces at displaced structures, for vibrations, in the DFT code (143 atoms): 689 s on 8 vCPUs (AMD EPYC).", "r²SCAN+rVV10 single point, 2 runs (143 atoms): 285 to 521 s each on 8 vCPUs (AMD EPYC, Intel Xeon).", "rev-vdW-DF2 and RPBE single points (143 atoms): 50 s on 8 vCPUs (AMD EPYC).", "HSE06 single point (143 atoms): 12 s on one H200.", "ωB97M-V single point (143 atoms): 27 s on one H200."]}